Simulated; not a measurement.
{"formula": "LaCoSn2Bi", "space_group": "P4/mmm", "property": "plasma frequency and Fermi velocity", "method": {"name": "r²SCAN+rVV10", "program": "The DFT code and BoltzTraP2 26.3.1", "known_error": "In our tests on 28 metals, its plasma frequencies missed the measured ones by 13% in the median and were mostly too high, most of all in the magnets Fe and FeSn, at 1.7 and 2.6 times the measured."}, "notes": ["BoltzTraP2 interpolated the bands from 990 irreducible k-points. The sums over the Fermi surface are at 300 K, without spin–orbit coupling. The plasma frequency is Drude's, unscreened. All electrons are taken to have one mean free path λ, which isn't calculated. Correlations that make electrons heavier are left out.", "The remaining notes are on the crystal's structure and ground state.", "r²SCAN puts the magnetic metals Cr, Fe and Co too low in energy beside many of their compounds, so one that has been made can seem unstable, most of all where that element is among its competing phases."], "structure": {"cell": {"a": 4.943, "c": 5.146}, "sites": [["La", "1a", 0, 0, 0], ["Co", "1b", 0, 0, 0.5], ["Sn", "2e", 0, 0.5, 0.5], ["Bi", "1c", 0.5, 0.5, 0]], "relaxed_in": "r²SCAN+rVV10", "starting_structure": "a calculated one from the Alexandria database"}, "values": {"plasma_frequency_eV": 3.89, "rms_fermi_velocity_1e5_m_per_s": 5.07, "resistivity_times_mean_free_path_1e-16_ohm_m2": 17.4, "lowest_plasma_frequency_eV": 3.88, "highest_plasma_frequency_eV": 3.9, "resistivity_times_mean_free_path_along_best_axis_1e-16_ohm_m2": 17.4, "resistivity_times_mean_free_path_along_worst_axis_1e-16_ohm_m2": 17.5}, "ground_state": {"method": "r²SCAN+rVV10", "program": "dft", "energy_above_hull_meV_per_atom": 113, "magnetic_order": "none"}, "notes_on_the_results": {"notes": ["The plasma frequency is 3.88 eV in the ab plane and 3.90 along c, with a root mean square of 3.89. On their own k-mesh, these sums have 0.57 states per eV and atom at the Fermi level.", "The resistivity times λ is 17.5 × 10⁻¹⁶ Ω m² in the ab plane and 17.4 along c, with a harmonic mean of 17.4."]}, "run_times": {"this_property": ["r²SCAN+rVV10 single point with band energies, 2 runs (5 atoms, 320 k-points): 11 s (bands at 165 k-points) and 12 s (bands at 70 k-points) on 4 vCPUs (AMD EPYC).", "r²SCAN+rVV10 single point with band energies, 5 runs (5 atoms, 320 k-points): from 6 s (bands at 320 k-points) to 11 s (bands at 990 k-points) on 16 vCPUs (AMD EPYC), summing to 44 s.", "BoltzTraP2, band interpolation and Boltzmann transport, 4 runs (5 atoms, 4 bands): from 4 s (165 irreducible k-points) to 9 s (990 irreducible k-points) on 4 vCPUs (AMD EPYC), summing to 23 s.", "Together these used 15 vCPU-minutes."]}}